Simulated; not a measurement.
{"formula": "Cu2HgSnS4", "space_group": "I-42m", "property": "Seebeck coefficient against doping and temperature", "of": {"carriers": "electrons"}, "method": {"name": "Boltzmann equation at a constant relaxation time, on r²SCAN's bands with spin–orbit coupling", "program": "The DFT code and BoltzTraP2 26.3.1", "known_error": "In our tests on six undoped semimetals at 300 K, it had the wrong sign in four, and missed the measured coefficients by 9 to 177 μV/K. In our tests on 18 doped crystals with gaps under 1 eV in r²SCAN, it missed 76 measured coefficients by 24 μV/K in the median, and nine in ten by under 100."}, "notes": ["BoltzTraP2 interpolated the bands from 187 k-points that symmetry leaves distinct, and misses further points near the edges by about 4 meV.", "The undoped values hang on the gap, and the coefficient above all on the assumption that electrons and holes have the same relaxation time.", "Each mass is that of one parabolic band with as many electrons and the same conductivity or Seebeck coefficient. Those are of the electrons alone, and count the undoped crystal's own among them.", "The values without an axis are for grains of all orientations side by side.", "While one sign of carrier conducts, the coefficient depends on how the relaxation time changes with energy, and not on its length. The second set of values has scattering in proportion to the density of states, which in doped crystals missed measurements by more, nearly always falling short, and sometimes had the wrong sign.", "Doping only moves the Fermi level in the static crystal's bands, which is crude at 10²¹ per cm³. Phonon drag and polarons are left out, and whether the crystal can be so doped or so heated isn't calculated.", "The remaining notes are on the crystal's structure and ground state.", "r²SCAN puts Cu's and Ag's filled d levels too high, so such a compound's gap is typically 0.6 to 1.1 eV too narrow, and can close."], "caution": "Some of these results are doubtful; see the notes after them.", "structure": {"cell": {"a": 5.587, "c": 10.931}, "sites": [["Cu", "4d", 0, 0.5, 0.25], ["Hg", "2a", 0, 0, 0], ["Sn", "2b", 0, 0, 0.5], ["S", "8i", 0.2399, 0.2399, 0.3588]], "relaxed_in": "r²SCAN", "starting_structure": "a calculated one from the Materials Project"}, "values": {"net_doping_per_cm3": [1e+18, 1e+19, 1e+20, 1e+21], "seebeck_coefficient_microvolt_per_K": {"300 K": [-78, -60, -28, null], "600 K": [-56, -83, -64, null], "900 K": [-48, -68, -99, null]}, "seebeck_coefficient_with_scattering_by_density_of_states_microvolt_per_K": {"300 K": [-43, -4, 4, null], "600 K": [-35, -20, 9, null], "900 K": [-30, -25, 8, null]}, "seebeck_coefficient_by_axis_microvolt_per_K": {"a": {"300 K": [-77, -62, -29, null], "600 K": [-49, -82, -66, null], "900 K": [-40, -62, -102, null]}, "c": {"300 K": [-80, -56, -27, null], "600 K": [-66, -83, -61, null], "900 K": [-63, -77, -94, null]}}, "conductivity_over_relaxation_time_1e18_per_ohm_m_s": {"300 K": [0.67, 2.0, 9.8, null], "600 K": [1.8, 2.4, 9.6, null], "900 K": [3.5, 3.8, 9.4, null]}, "conductivity_over_relaxation_time_by_axis_1e18_per_ohm_m_s": {"a": {"300 K": [0.57, 1.8, 9.1, null], "600 K": [1.6, 2.1, 9.0, null], "900 K": [3.2, 3.5, 8.8, null]}, "c": {"300 K": [0.89, 2.5, 11, null], "600 K": [2.2, 2.9, 11, null], "900 K": [4.0, 4.4, 11, null]}}, "undoped_seebeck_coefficient_microvolt_per_K": {"300 K": -67, "600 K": -51, "900 K": -46}, "undoped_seebeck_coefficient_with_scattering_by_density_of_states_microvolt_per_K": {"300 K": -54, "600 K": -36, "900 K": -31}, "undoped_seebeck_coefficient_by_axis_microvolt_per_K": {"a": {"300 K": -60, "600 K": -43, "900 K": -37}, "c": {"300 K": -75, "600 K": -63, "900 K": -61}}, "undoped_conductivity_over_relaxation_time_1e18_per_ohm_m_s": {"300 K": 0.58, "600 K": 1.8, "900 K": 3.5}, "undoped_conductivity_over_relaxation_time_by_axis_1e18_per_ohm_m_s": {"a": {"300 K": 0.49, "600 K": 1.6, "900 K": 3.2}, "c": {"300 K": 0.77, "600 K": 2.1, "900 K": 4.0}}, "undoped_carriers_of_each_sign_per_cm3": {"300 K": 1.6e+18, "600 K": 8e+18, "900 K": 2.1e+19}, "fermi_level_above_the_conduction_band_bottom_eV": {"300 K": [0.08, 0.18, 0.48, null], "600 K": [0.14, 0.18, 0.46, null], "900 K": [0.2, 0.22, 0.43, null]}, "conductivity_mass_in_electron_masses": {"300 K": [0.091, 0.14, 0.29, null], "600 K": [0.15, 0.16, 0.29, null], "900 K": [0.21, 0.21, 0.3, null]}, "seebeck_mass_in_electron_masses": {"300 K": [0.067, 0.095, 0.2, null], "600 K": [0.1, 0.11, 0.23, null], "900 K": [0.15, 0.15, 0.27, null]}, "highest_power_factor_over_relaxation_time_1e10_W_per_m_K2_s": {"300 K": 0.84, "600 K": 4.7, "900 K": 12}, "doping_at_that_power_factor_per_cm3": {"300 K": 1e+20, "600 K": 1e+20, "900 K": 2e+20}, "seebeck_coefficient_at_that_power_factor_microvolt_per_K": {"300 K": -28, "600 K": -64, "900 K": -97}, "with_a_coefficient_of_at_least_100_microvolt_per_K": {"highest_power_factor_over_relaxation_time_1e10_W_per_m_K2_s": {"900 K": 7.3}, "doping_at_that_power_factor_per_cm3": {"900 K": 7e+19}, "seebeck_coefficient_at_that_power_factor_microvolt_per_K": {"900 K": -100}}, "gap_of_these_bands_eV": 0.01}, "ground_state": {"method": "r²SCAN", "program": "dft", "energy_above_hull_meV_per_atom": 6, "magnetic_order": "none"}, "notes_on_the_results": {"notes": ["The undoped crystal's own electrons and holes change the coefficient by 10 μV/K or more up to 10¹⁸ per cm³ at 300 K, up to 10¹⁹ at 600 K and up to 10¹⁹ at 900 K, and the second set's often at heavier doping and lower temperature too. Those values hang on the gap, and on giving electrons and holes the same relaxation time. r²SCAN usually makes a gap too narrow. HSE06 gives these bands a gap of 0.70 eV.", "The bands have next to no gap or overlap, against a gap or overlap of under 0.05 eV without spin–orbit coupling. A narrow gap or an overlap can change much with the method, and these results with it.", "Within 0.3 eV of their bottom, the conduction bands have minima at Γ (one valley).", "If the real crystal has a gap, even HSE06 may leave it too narrow or closed, since the structure was relaxed without one, which can move the bonds that set it.", "A null Seebeck coefficient at one doping is where the Fermi level would lie over 0.5 eV beyond the gap, which wasn't calculated.", "The highest power factor is sought among the dopings of 10¹⁷ to 10²¹ per cm³ that give the coefficient the carriers' own sign, and leave the Fermi level within 0.5 eV of the gap. At 300, 600 and 900 K it is still rising at one of those limits. At 300, 600 and 900 K its coefficient is under 100 μV/K in size, so the carriers' own conduction of heat would leave a poor thermoelectric."]}, "run_times": {"this_property": ["r²SCAN+SOC single point with band energies, 4 runs (8 atoms, 288 k-points): from 22 s (bands at 30 k-points) to 90 s (bands at 82 k-points) on 16 vCPUs (AMD EPYC), summing to 3.6 min.", "BoltzTraP2, band interpolation and Boltzmann transport (8 atoms, 10 bands, 187 irreducible k-points): 9 s on 4 vCPUs (AMD EPYC).", "BoltzTraP2, band interpolation and search for valleys (8 atoms, 10 bands, 187 irreducible k-points): 9 s on 4 vCPUs (AMD EPYC).", "Together these used 60 vCPU-minutes."]}}